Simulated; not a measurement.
{"formula": "Sc4CuC2Bi", "space_group": "P-6m2", "property": "magnetic ground state among collinear orders", "method": {"name": "r²SCAN", "program": "dft", "known_error": "On metals with no moment on V to Ni or in an f shell in our tests, it told rightly whether a magnet has a net moment or is an antiferromagnet in 4 of 7, gave moments to 7 of 18 that have no magnetic order, and made weak magnets' moments several times too large. Its competing phases and elements may have used any of our builds. Put on one zero, their energies agreed within 0.13 meV per atom in nine of ten, but about one magnetic run in fifty ended in another state."}, "notes": ["The moments are spins alone, and a site's is that within a sphere whose radius is about 0.4 of its atom's shortest bond.", "A label such as Sc1 counts that element's sites, in the structure's order.", "The values with spin–orbit coupling rest on a further run, with no atom moved and the spins started along c. All the others leave it out.", "The polarisation is averaged over about 0.1 eV."], "caution": "Some of these results are doubtful; see the notes after them.", "structure": {"cell": {"a": 3.412, "c": 13.775}, "sites": [["Sc", "2g", 0, 0, 0.3162], ["Sc", "2h", "1/3", "2/3", 0.1426], ["Cu", "1a", 0, 0, 0], ["C", "2i", "2/3", "1/3", 0.2347], ["Bi", "1d", "1/3", "2/3", 0.5]], "relaxed_in": "r²SCAN", "starting_structure": "a calculated one from the Open Quantum Materials Database"}, "values": {"magnetic_order": "ferromagnetic", "kind_of_order_is_decided_in_this_method": false, "net_moment_μB_per_formula_unit": 0.82, "magnetisation_T": 0.069, "site_moments_μB": {"Sc1": 0.03, "Sc2": 0.12, "Cu": 0.06}, "spin_polarisation_at_fermi_level_percent": 4, "with_spin_orbit": {"net_spin_moment_μB_per_formula_unit": 0.74}, "without_it_on_the_same_k_points": {"net_spin_moment_μB_per_formula_unit": 0.76}, "list_of_orders": [{"order": "parallel spins", "energy_meV_per_magnetic_atom": 0}, {"order": "no moments", "energy_meV_per_magnetic_atom": 19.8}]}, "ground_state": {"method": "r²SCAN", "program": "dft", "energy_above_hull_meV_per_atom": 85}, "notes_on_the_results": {"notes": ["By their coarse meshes of k-points, the list's energies can be several meV off.", "The magnetic order is undecided, since a rougher run with opposed spins, which are slight within the atomic spheres, ended near or below parallel spins and wasn't followed up. The values are for the lowest of the other states. DFT often gives a metal weak moments that the real one lacks, so this one's may not be real.", "No state is clearly lower than this one, of those found from six collinear starts. The list's distances and energies, per magnetic atom, are from rougher runs with fewer k-points, on the structure relaxed from parallel spins. With the two compared states relaxed and with the full k-points, the best other state lies 18.4 meV per magnetic atom higher. Most of the moment lies outside the spheres of the atoms that count as magnetic, so these energies aren't couplings between those atoms' spins. One rougher run, whose opposed spins are slight within the atomic spheres, ended 0.4 meV per magnetic atom below parallel spins, and isn't counted among the other states. So parallel spins may lead by less or not at all. The atoms that count as magnetic here are half of the Sc."]}}